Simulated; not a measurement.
{"material": "Ta on O-terminated diamond(001)", "family": "contacts to diamond", "design": {"semiconductor": "diamond", "face": "(001)", "contact": "Ta", "termination": "O"}, "name": "Ta on O-terminated diamond(001)", "semiconductor": "diamond", "semiconductor_face": "(001)", "contact": "Ta", "contact_structure": "bcc", "contact_space_group": "Im-3m", "spin": "none, so any magnetic order is left out", "terminating_element": "O", "segregated_element": null, "method": "Periodic cells of alternating semiconductor and contact, each with two interfaces and its own orientation of the contact, which takes the strain. The learned potential PET-MAD chose each cell's endings and arrangement. Our DFT code then relaxed all but the semiconductor's middle in r²SCAN (PAW, 480 eV). A barrier joins r²SCAN's Fermi level to the bulk's HSE06 band edges through the electrostatic potential in that middle, with spin–orbit coupling in the valence edge. It and the interface energy are means of the cell's two interfaces. The interface energy is against the bulk semiconductor and the strained contact, whose strain energy is the learned potential's, at the chemical potentials given, which are in the middle of any range that is left free, and against the pure element for any added atoms. That with no reservoir has each cell at the potentials that favour it least, of those that the two crystals allow. A relaxation has settled once its forces are under 0.12 eV/Å and the next step promises under 0.03 eV, or once they are under 0.35 eV/Å and two steps have gained under 0.03 eV.", "check_against_measurements": {"summary": "This method failed its comparison with measurements on such contacts. Against published hole barriers of 38 contacts on bare or terminated diamond, it was 0.62 eV off (root mean square), and 0.31 eV too high on average. The difference between two contacts or terminations was 0.66 eV off, which ties with the 0.67 eV of predicting none. Compounds and interface energies are unchecked. That comparison came before terminated faces were made to keep their order, and a rerun of most of those cases was no better. The calculated gap is 5.30 eV, against a measured 5.47 (as quoted by Baumann and Nemanich, Journal of Applied Physics 83, 2072, 1998). So these values are this method's, and aren't known to be a real contact's.", "properties": {}}, "notes": ["the interface energy includes the added atoms' binding, against their own gas or crystal, so it can be negative", "every interface is clean and at 0 K; the search lets the outer 3 to 4 Å of each crystal mix, which for a reactive metal can take up most or all of the contact, as that may be only 11 Å thick", "the search is short and can miss the lowest arrangement, and the barriers have no image lowering or band bending", "the k-mesh is shifted to leave out the zone's centre, so states at a band's very edge aren't sampled; a negative barrier means that the Fermi level lies in the band, and its size is rough", "VASP supplied the band edges' small steps from the k-mesh to the true extrema, and the spin–orbit shift", "each face has one terminating atom for each of its outer atoms, and the search favoured arrangements that keep that layer on it under the contact"], "electron_barrier_eV": 3.43, "hole_barrier_eV": 1.87, "hse06_band_gap_eV": 5.3, "interface_energy_J_per_m2": -4.35, "interface_energy_with_no_reservoir_J_per_m2": -4.35, "values_are": "means over the cells", "cells_without_a_result": 0, "barrier_standard_error_eV": 0.37, "barrier_standard_error_is": "from the 0.52 eV by which such a contact's cells usually scatter", "chemical_potentials_against_the_elements_eV": {"C": 0.0, "Ta": 0.0}, "cells": [{"contact_face": "(110)", "contact_strains_percent": [5.6, -6.7], "area_angstrom2": 38.0, "formula": "C120O12Ta30", "electron_barrier_eV": 3.18, "hole_barrier_eV": 2.12, "interface_energy_J_per_m2": -4.64, "k_mesh": [6, 4, 1], "largest_force_eV_per_angstrom": 0.317, "relaxation_settled": true, "thickest_mixed_layer_angstrom": 0.0, "contact_atoms": 30, "contact_atoms_over_3.6_angstrom_from_the_semiconductors": 20, "structure_from_the_learned_potential": {"lattice_angstrom": [[2.518, 5.035, 0.0], [-5.035, 5.035, 0.0], [1.257, 1.303, 34.202]], "species": ["Ta", "Ta", "Ta", "Ta", "Ta", "Ta", "Ta", "Ta", "Ta", "Ta", "O", "O", "O", "O", "O", "O", "C", "C", "C", "C", "C", "C", "C", "C", "C", "C", "C", "C", "C", "C", "C", "C", "C", "C", "C", "C", "C", "C", "C", "C", "C", "C", "C", "C", "C", "C", "C", "C", "C", "C", "C", "C", "C", "C", "C", "C", "C", "C", "C", "C", "C", "C", "C", "C", "C", "C", "C", "C", "C", "C", "C", "C", "C", "C", "C", "C", "C", "C", "C", "C", "C", "C", "C", "C", "C", "C", "C", "C", "C", "C", "C", "C", "C", "C", "C", "C", "C", "C", "C", "C", "C", "C", "C", "C", "C", "C", "C", "C", "C", "C", "C", "C", "C", "C", "C", "C", "C", "C", "C", "C", "C", "C", "C", "C", "C", "C", "C", "C", "C", "C", "C", "C", "C", "C", "C", "C", "O", "O", "O", "O", "O", "O", "Ta", "Ta", "Ta", "Ta", "Ta", "Ta", "Ta", "Ta", "Ta", "Ta", "Ta", "Ta", "Ta", "Ta", "Ta", "Ta", "Ta", "Ta", "Ta", "Ta"], "cartesian_positions_angstrom": [[-1.253, 6.296, -13.142], [-1.251, 3.284, -13.115], [-3.772, 4.272, -13.113], [1.264, 5.3, -13.009], [-3.767, 7.292, -13.007], [-2.492, 5.262, -10.85], [-0.022, 7.328, -10.853], [-0.033, 4.191, -10.714], [-2.484, 8.403, -10.708], [0.002, 1.257, -10.578], [-3.828, 4.964, -9.287], [-1.197, 2.582, -9.289], [1.294, 4.999, -9.269], [1.241, 2.536, -9.267], [-1.24, 5.058, -9.216], [-1.267, 7.524, -9.22], [-3.779, 4.588, -7.936], [-1.249, 2.961, -7.939], [1.269, 4.595, -7.933], [1.261, 2.949, -7.937], [-1.263, 4.601, -7.92], [-1.248, 7.982, -7.925], [-2.515, 9.989, -7.122], [-2.521, 4.964, -7.128], [-2.509, 2.591, -7.13], [0.008, 2.604, -7.129], [-2.514, 7.631, -7.125], [0.004, 4.948, -7.118], [0.001, 6.288, -6.31], [-2.522, 6.298, -6.304], [-0.0, 1.262, -6.308], [-2.514, 8.808, -6.146], [-2.519, 3.778, -6.153], [0.003, 3.773, -6.137], [-1.259, 6.292, -5.384], [1.259, 6.295, -5.385], [-3.78, 6.289, -5.381], [-1.264, 3.778, -5.296], [1.265, 3.779, -5.293], [-1.257, 8.81, -5.293], [-1.259, 2.51, -4.45], [-1.258, 7.543, -4.449], [-3.778, 5.04, -4.447], [1.258, 5.045, -4.448], [-1.258, 5.042, -4.449], [-3.777, 7.544, -4.452], [0.0, 0.0, -3.561], [0.0, 2.518, -3.561], [0.0, 5.036, -3.561], [0.0, 7.553, -3.561], [-2.518, 5.036, -3.561], [-2.518, 7.553, -3.561], [0.0, 1.259, -2.67], [0.0, 3.777, -2.67], [0.0, 6.294, -2.67], [-2.518, 3.777, -2.67], [-2.518, 6.294, -2.67], [-2.518, 8.812, -2.67], [-1.259, 8.812, -1.78], [-3.777, 6.294, -1.78], [1.259, 3.777, -1.78], [-1.259, 1.259, -1.78], [-1.259, 3.777, -1.78], [-1.259, 6.294, -1.78], [-3.777, 5.036, -0.89], [-3.777, 7.553, -0.89], [1.259, 5.036, -0.89], [-1.259, 2.518, -0.89], [-1.259, 5.036, -0.89], [-1.259, 7.553, -0.89], [0.0, 7.553, 0.0], [-2.518, 5.036, 0.0], [-2.518, 7.553, 0.0], [0.0, 0.0, 0.0], [0.0, 2.518, 0.0], [0.0, 5.036, 0.0], [-2.518, 3.777, 0.89], [-2.518, 6.294, 0.89], [-2.518, 8.812, 0.89], [0.0, 1.259, 0.89], [0.0, 3.777, 0.89], [0.0, 6.294, 0.89], [-1.259, 1.259, 1.78], [-1.259, 3.777, 1.78], [-1.259, 6.294, 1.78], [-1.259, 8.812, 1.78], [-3.777, 6.294, 1.78], [1.259, 3.777, 1.78], [-1.259, 2.518, 2.67], [-1.259, 5.036, 2.67], [-1.259, 7.553, 2.67], [-3.777, 5.036, 2.67], [-3.777, 7.553, 2.67], [1.259, 5.036, 2.67], [0.0, 0.0, 3.561], [0.0, 2.518, 3.561], [0.0, 5.036, 3.561], [-2.518, 2.518, 3.561], [-2.518, 5.036, 3.561], [-2.518, 7.553, 3.561], [-0.007, 6.281, 4.448], [-0.003, 3.789, 4.449], [-2.526, 3.79, 4.448], [0.002, 1.247, 4.449], [-2.52, 6.282, 4.448], [-2.517, 8.824, 4.45], [1.256, 6.28, 5.329], [-3.78, 3.798, 5.343], [-1.264, 6.276, 5.337], [1.258, 3.793, 5.337], [-1.264, 3.789, 5.332], [-3.776, 6.285, 5.342], [-1.266, 2.516, 6.169], [-1.255, 7.552, 6.17], [-3.772, 7.558, 6.183], [1.256, 5.04, 6.275], [-3.775, 5.044, 6.284], [-1.256, 5.032, 6.276], [-0.009, 2.522, 7.024], [-2.506, 7.55, 7.034], [-0.002, 7.555, 7.033], [-2.513, 5.031, 7.204], [0.002, 5.036, 7.204], [2.514, 5.04, 7.202], [0.002, 6.379, 8.014], [-2.517, 8.731, 8.013], [-2.521, 3.692, 8.017], [-0.006, 1.349, 8.013], [-0.001, 3.696, 8.013], [-2.514, 6.37, 8.019], [1.258, 3.332, 8.811], [-3.777, 6.728, 8.815], [-1.259, 3.345, 8.823], [-1.261, 1.7, 8.834], [-1.263, 8.364, 8.827], [-1.252, 6.721, 8.831], [-3.79, 6.285, 10.113], [1.27, 3.778, 10.112], [-1.309, 3.773, 10.149], [-3.742, 3.741, 10.157], [-1.195, 6.308, 10.168], [1.213, 6.336, 10.175], [-2.516, 2.566, 11.524], [0.016, 4.637, 11.553], [-2.532, 5.564, 11.611], [0.024, 1.523, 11.765], [-2.538, 8.641, 11.765], [-1.247, 3.567, 13.904], [-1.261, 6.604, 13.923], [1.25, 5.564, 14.002], [-3.765, 4.598, 14.019], [1.262, 2.563, 14.048], [0.006, 1.551, 16.379], [-2.51, 8.604, 16.384], [-2.505, 5.584, 16.348], [-2.508, 2.562, 16.315], [0.003, 4.574, 16.338], [1.274, 5.582, 18.763], [1.268, 2.56, 18.797], [-3.773, 4.573, 18.766], [-1.25, 6.588, 18.729], [-1.249, 3.567, 18.726]]}, "structure_relaxed_in_r2scan": {"lattice_angstrom": [[2.518, 5.035, 0.0], [-5.035, 5.035, 0.0], [1.266, 1.29, 34.302]], "species": ["Ta", "Ta", "Ta", "Ta", "Ta", "Ta", "Ta", "Ta", "Ta", "Ta", "O", "O", "O", "O", "O", "O", "C", "C", "C", "C", "C", "C", "C", "C", "C", "C", "C", "C", "C", "C", "C", "C", "C", "C", "C", "C", "C", "C", "C", "C", "C", "C", "C", "C", "C", "C", "C", "C", "C", "C", "C", "C", "C", "C", "C", "C", "C", "C", "C", "C", "C", "C", "C", "C", "C", "C", "C", "C", "C", "C", "C", "C", "C", "C", "C", "C", "C", "C", "C", "C", "C", "C", "C", "C", "C", "C", "C", "C", "C", "C", "C", "C", "C", "C", "C", "C", "C", "C", "C", "C", "C", "C", "C", "C", "C", "C", "C", "C", "C", "C", "C", "C", "C", "C", "C", "C", "C", "C", "C", "C", "C", "C", "C", "C", "C", "C", "C", "C", "C", "C", "C", "C", "C", "C", "C", "C", "O", "O", "O", "O", "O", "O", "Ta", "Ta", "Ta", "Ta", "Ta", "Ta", "Ta", "Ta", "Ta", "Ta", "Ta", "Ta", "Ta", "Ta", "Ta", "Ta", "Ta", "Ta", "Ta", "Ta"], "cartesian_positions_angstrom": [[-1.259, 6.299, -13.195], [-1.27, 3.269, -13.178], [-3.767, 4.294, -13.175], [1.261, 5.289, -13.113], [-3.78, 7.31, -13.111], [-2.507, 5.277, -10.844], [-0.011, 7.322, -10.847], [-0.007, 4.252, -10.808], [-2.512, 8.348, -10.804], [-0.0, 1.263, -10.664], [-3.799, 5.057, -9.247], [-1.239, 2.49, -9.247], [1.317, 4.977, -9.298], [1.204, 2.569, -9.296], [-1.228, 5.012, -9.241], [-1.291, 7.571, -9.243], [-3.773, 4.612, -7.944], [-1.258, 2.935, -7.944], [1.268, 4.598, -7.964], [1.252, 2.948, -7.963], [-1.257, 4.589, -7.942], [-1.259, 7.994, -7.944], [-2.517, 9.994, -7.136], [-2.515, 4.958, -7.131], [-2.519, 2.592, -7.132], [0.002, 2.596, -7.13], [-2.517, 7.634, -7.134], [0.003, 4.95, -7.136], [0.0, 6.289, -6.32], [-2.517, 6.295, -6.316], [-0.001, 1.258, -6.316], [-2.516, 8.815, -6.152], [-2.515, 3.775, -6.152], [0.002, 3.775, -6.146], [-1.257, 6.294, -5.387], [1.258, 6.292, -5.389], [-3.778, 6.295, -5.388], [-1.26, 3.774, -5.294], [1.262, 3.775, -5.298], [-1.255, 8.81, -5.299], [-1.258, 2.507, -4.451], [-1.26, 7.548, -4.45], [-3.776, 5.041, -4.452], [1.257, 5.042, -4.45], [-1.258, 5.041, -4.45], [-3.776, 7.545, -4.448], [0.0, 0.0, -3.561], [0.0, 2.518, -3.561], [0.0, 5.036, -3.561], [0.0, 7.553, -3.561], [-2.518, 5.036, -3.561], [-2.518, 7.553, -3.561], [0.0, 1.259, -2.67], [0.0, 3.777, -2.67], [0.0, 6.294, -2.67], [-2.518, 3.777, -2.67], [-2.518, 6.294, -2.67], [-2.518, 8.812, -2.67], [-1.259, 8.812, -1.78], [-3.777, 6.294, -1.78], [1.259, 3.777, -1.78], [-1.259, 1.259, -1.78], [-1.259, 3.777, -1.78], [-1.259, 6.294, -1.78], [-3.777, 5.036, -0.89], [-3.777, 7.553, -0.89], [1.259, 5.036, -0.89], [-1.259, 2.518, -0.89], [-1.259, 5.036, -0.89], [-1.259, 7.553, -0.89], [0.0, 7.553, 0.0], [-2.518, 5.036, 0.0], [-2.518, 7.553, 0.0], [0.0, 0.0, 0.0], [0.0, 2.518, 0.0], [0.0, 5.036, 0.0], [-2.518, 3.777, 0.89], [-2.518, 6.294, 0.89], [-2.518, 8.812, 0.89], [0.0, 1.259, 0.89], [0.0, 3.777, 0.89], [0.0, 6.294, 0.89], [-1.259, 1.259, 1.78], [-1.259, 3.777, 1.78], [-1.259, 6.294, 1.78], [-1.259, 8.812, 1.78], [-3.777, 6.294, 1.78], [1.259, 3.777, 1.78], [-1.259, 2.518, 2.67], [-1.259, 5.036, 2.67], [-1.259, 7.553, 2.67], [-3.777, 5.036, 2.67], [-3.777, 7.553, 2.67], [1.259, 5.036, 2.67], [0.0, 0.0, 3.561], [0.0, 2.518, 3.561], [0.0, 5.036, 3.561], [-2.518, 2.518, 3.561], [-2.518, 5.036, 3.561], [-2.518, 7.553, 3.561], [-0.007, 6.281, 4.448], [-0.004, 3.789, 4.45], [-2.52, 3.79, 4.448], [-0.004, 1.247, 4.451], [-2.517, 6.282, 4.451], [-2.516, 8.824, 4.45], [1.252, 6.281, 5.336], [-3.776, 3.788, 5.342], [-1.261, 6.278, 5.346], [1.258, 3.788, 5.338], [-1.262, 3.789, 5.339], [-3.778, 6.28, 5.339], [-1.253, 2.516, 6.178], [-1.26, 7.553, 6.183], [-3.775, 7.552, 6.18], [1.265, 5.036, 6.278], [-3.781, 5.034, 6.283], [-1.256, 5.031, 6.286], [0.001, 2.521, 7.037], [-2.516, 7.55, 7.037], [0.004, 7.555, 7.031], [-2.52, 5.034, 7.204], [0.008, 5.04, 7.205], [2.516, 5.038, 7.213], [0.004, 6.378, 8.019], [-2.512, 8.732, 8.017], [-2.518, 3.697, 8.017], [0.003, 1.342, 8.022], [-0.003, 3.705, 8.017], [-2.516, 6.367, 8.02], [1.259, 3.349, 8.818], [-3.772, 6.729, 8.825], [-1.259, 3.344, 8.838], [-1.257, 1.698, 8.84], [-1.257, 8.365, 8.836], [-1.257, 6.719, 8.84], [-3.777, 6.292, 10.116], [1.257, 3.775, 10.115], [-1.297, 3.759, 10.16], [-3.733, 3.723, 10.158], [-1.208, 6.303, 10.161], [1.212, 6.345, 10.166], [-2.516, 2.548, 11.622], [0.013, 4.617, 11.614], [-2.526, 5.532, 11.633], [0.017, 1.524, 11.752], [-2.528, 8.618, 11.754], [-1.244, 3.57, 13.987], [-1.266, 6.574, 13.994], [1.259, 5.574, 14.051], [-3.77, 4.57, 14.058], [1.264, 2.554, 14.08], [0.008, 1.551, 16.417], [-2.515, 8.594, 16.421], [-2.513, 5.567, 16.375], [-2.512, 2.554, 16.341], [0.005, 4.577, 16.37], [1.267, 5.566, 18.805], [1.265, 2.554, 18.834], [-3.774, 4.578, 18.809], [-1.247, 6.589, 18.756], [-1.259, 3.556, 18.754]]}}, {"contact_face": "(100)", "contact_strains_percent": [-3.6, -3.6], "area_angstrom2": 50.7, "formula": "C144O16Ta40", "electron_barrier_eV": 3.67, "hole_barrier_eV": 1.62, "interface_energy_J_per_m2": -4.06, "k_mesh": [4, 4, 1], "largest_force_eV_per_angstrom": 0.348, "relaxation_settled": true, "thickest_mixed_layer_angstrom": 0.0, "contact_atoms": 40, "contact_atoms_over_3.6_angstrom_from_the_semiconductors": 30, "structure_from_the_learned_potential": {"lattice_angstrom": [[5.035, 5.035, 0.0], [-5.035, 5.035, 0.0], [2.031, -2.745, 32.987]], "species": ["Ta", "Ta", "Ta", "Ta", "Ta", "Ta", "Ta", "Ta", "Ta", "Ta", "O", "O", "O", "O", "O", "O", "O", "O", "C", "C", "C", "C", "C", "C", "C", "C", "C", "C", "C", "C", "C", "C", "C", "C", "C", "C", "C", "C", "C", "C", "C", "C", "C", "C", "C", "C", "C", "C", "C", "C", "C", "C", "C", "C", "C", "C", "C", "C", "C", "C", "C", "C", "C", "C", "C", "C", "C", "C", "C", "C", "C", "C", "C", "C", "C", "C", "C", "C", "C", "C", "C", "C", "C", "C", "C", "C", "C", "C", "C", "C", "C", "C", "C", "C", "C", "C", "C", "C", "C", "C", "C", "C", "C", "C", "C", "C", "C", "C", "C", "C", "C", "C", "C", "C", "C", "C", "C", "C", "C", "C", "C", "C", "C", "C", "C", "C", "C", "C", "C", "C", "C", "C", "C", "C", "C", "C", "C", "C", "C", "C", "C", "C", "C", "C", "C", "C", "C", "C", "C", "C", "C", "C", "C", "C", "C", "C", "C", "C", "C", "C", "C", "C", "O", "O", "O", "O", "O", "O", "O", "O", "Ta", "Ta", "Ta", "Ta", "Ta", "Ta", "Ta", "Ta", "Ta", "Ta", "Ta", "Ta", "Ta", "Ta", "Ta", "Ta", "Ta", "Ta", "Ta", "Ta", "Ta", "Ta", "Ta", "Ta", "Ta", "Ta", "Ta", "Ta", "Ta", "Ta"], "cartesian_positions_angstrom": [[-0.215, 4.265, -11.711], [2.724, 3.292, -11.71], [3.773, 6.295, -11.692], [-3.299, 5.23, -11.685], [0.776, 7.366, -11.686], [1.659, 5.401, -9.855], [0.853, 2.148, -9.855], [-2.098, 3.281, -9.816], [-0.428, 9.307, -9.813], [-1.262, 6.295, -9.71], [-0.232, 7.692, -8.462], [-2.29, 4.894, -8.465], [2.854, 4.837, -8.417], [-0.334, 2.719, -8.418], [0.139, 5.226, -8.367], [-2.659, 7.365, -8.366], [2.257, 7.394, -8.226], [-4.775, 5.195, -8.227], [-0.498, 7.594, -7.097], [-2.023, 4.998, -7.101], [3.042, 5.002, -7.061], [-2.152, 7.521, -7.06], [-0.371, 5.074, -7.061], [-0.517, 2.541, -7.063], [-2.149, 2.473, -6.994], [4.674, 5.073, -6.992], [-2.436, 6.277, -6.255], [2.588, 3.763, -6.248], [-0.081, 6.317, -6.252], [-0.083, 3.789, -6.259], [-2.434, 3.769, -6.239], [-0.069, 8.816, -6.232], [-0.078, 1.278, -6.217], [2.602, 6.268, -6.216], [1.247, 3.775, -5.427], [1.265, 1.264, -5.417], [1.257, 6.297, -5.42], [-3.766, 3.775, -5.416], [-1.259, 6.295, -5.274], [-1.254, 3.789, -5.263], [-1.26, 8.803, -5.269], [3.78, 6.292, -5.249], [1.266, 2.523, -4.494], [1.263, 7.555, -4.49], [1.253, 5.037, -4.499], [-3.781, 5.036, -4.494], [-1.257, 5.04, -4.409], [-1.258, 2.52, -4.408], [-1.261, 7.552, -4.411], [3.777, 5.03, -4.405], [0.0, 0.0, -3.561], [0.0, 2.518, -3.561], [-2.518, 2.518, -3.561], [-2.518, 5.036, -3.561], [2.518, 2.518, -3.561], [2.518, 5.036, -3.561], [0.0, 5.036, -3.561], [0.0, 7.553, -3.561], [0.0, 1.259, -2.67], [0.0, 3.777, -2.67], [-2.518, 3.777, -2.67], [-2.518, 6.294, -2.67], [2.518, 3.777, -2.67], [2.518, 6.294, -2.67], [0.0, 6.294, -2.67], [0.0, 8.812, -2.67], [-3.777, 3.777, -1.78], [1.259, 1.259, -1.78], [-1.259, 1.259, -1.78], [-1.259, 3.777, -1.78], [-1.259, 6.294, -1.78], [3.777, 3.777, -1.78], [1.259, 3.777, -1.78], [1.259, 6.294, -1.78], [-3.777, 5.036, -0.89], [1.259, 2.518, -0.89], [-1.259, 2.518, -0.89], [-1.259, 5.036, -0.89], [-1.259, 7.553, -0.89], [3.777, 5.036, -0.89], [1.259, 5.036, -0.89], [1.259, 7.553, -0.89], [-2.518, 2.518, 0.0], [-2.518, 5.036, 0.0], [0.0, 0.0, 0.0], [0.0, 2.518, 0.0], [0.0, 5.036, 0.0], [0.0, 7.553, 0.0], [2.518, 2.518, 0.0], [2.518, 5.036, 0.0], [-2.518, 3.777, 0.89], [-2.518, 6.294, 0.89], [0.0, 1.259, 0.89], [0.0, 3.777, 0.89], [0.0, 6.294, 0.89], [0.0, 8.812, 0.89], [2.518, 3.777, 0.89], [2.518, 6.294, 0.89], [-1.259, 1.259, 1.78], [-1.259, 3.777, 1.78], [-3.777, 3.777, 1.78], [1.259, 1.259, 1.78], [1.259, 3.777, 1.78], [1.259, 6.294, 1.78], [-1.259, 6.294, 1.78], [3.777, 3.777, 1.78], [-1.259, 2.518, 2.67], [-1.259, 5.036, 2.67], [-3.777, 5.036, 2.67], [1.259, 2.518, 2.67], [1.259, 5.036, 2.67], [1.259, 7.553, 2.67], [-1.259, 7.553, 2.67], [3.777, 5.036, 2.67], [0.0, 0.0, 3.561], [0.0, 2.518, 3.561], [-2.518, 2.518, 3.561], [-2.518, 5.036, 3.561], [2.518, 2.518, 3.561], [2.518, 5.036, 3.561], [0.0, 5.036, 3.561], [0.0, 7.553, 3.561], [2.504, 3.78, 4.446], [0.004, 6.291, 4.449], [-2.528, 3.778, 4.447], [-2.535, 6.293, 4.446], [2.511, 6.296, 4.451], [0.011, 1.259, 4.446], [0.004, 8.812, 4.446], [0.008, 3.774, 4.449], [-1.266, 8.818, 5.291], [-1.268, 6.29, 5.289], [-1.255, 1.268, 5.298], [-1.264, 3.779, 5.294], [1.263, 3.779, 5.383], [1.255, 6.295, 5.38], [1.25, 1.262, 5.387], [-3.772, 3.778, 5.38], [-1.258, 7.554, 6.131], [3.767, 5.05, 6.151], [-1.268, 5.027, 6.153], [-1.264, 2.525, 6.16], [1.255, 5.038, 6.308], [1.257, 2.518, 6.31], [1.252, 7.557, 6.303], [-3.783, 5.034, 6.314], [-2.431, 7.533, 7.105], [-0.087, 7.577, 7.107], [-0.086, 5.043, 7.122], [2.591, 5.034, 7.132], [4.949, 5.049, 7.139], [-0.085, 2.547, 7.142], [-2.446, 2.499, 7.137], [-2.448, 5.025, 7.14], [2.883, 3.739, 7.884], [-0.37, 6.333, 7.88], [-0.37, 1.299, 7.944], [-2.159, 3.745, 7.943], [-0.523, 8.84, 7.953], [-2.001, 6.267, 7.95], [3.015, 6.264, 7.988], [-0.506, 3.821, 7.99], [0.263, 6.446, 9.104], [2.26, 3.628, 9.118], [0.14, 1.447, 9.252], [-2.661, 3.591, 9.252], [-0.329, 9.005, 9.306], [-2.183, 6.093, 9.305], [2.752, 6.158, 9.354], [-0.229, 3.918, 9.353], [-1.26, 2.526, 10.595], [-0.412, 5.543, 10.701], [2.933, 4.548, 10.712], [-3.375, 6.662, 10.744], [0.863, 8.485, 10.759], [1.741, 6.503, 12.575], [0.779, 3.595, 12.578], [-1.256, 7.564, 12.587], [-0.209, 0.5, 12.607], [-2.295, 4.565, 12.61], [2.804, 4.556, 14.328], [-3.289, 6.594, 14.331], [0.784, 8.547, 14.326], [-0.276, 5.55, 14.334], [-1.254, 2.532, 14.34], [1.768, 6.555, 16.072], [0.764, 3.553, 16.07], [-0.232, 0.523, 16.072], [-1.253, 7.578, 16.073], [-2.26, 4.545, 16.071], [0.772, 8.577, 17.816], [-0.252, 5.56, 17.815], [-1.245, 2.531, 17.818], [2.785, 4.564, 17.817], [-3.258, 6.573, 17.816], [-0.206, 0.535, 19.556], [-1.27, 7.609, 19.559], [-2.231, 4.523, 19.559], [1.745, 6.561, 19.553], [0.77, 3.552, 19.547]]}, "structure_relaxed_in_r2scan": {"lattice_angstrom": [[5.035, 5.035, 0.0], [-5.035, 5.035, 0.0], [2.012, -2.762, 32.979]], "species": ["Ta", "Ta", "Ta", "Ta", "Ta", "Ta", "Ta", "Ta", "Ta", "Ta", "O", "O", "O", "O", "O", "O", "O", "O", "C", "C", "C", "C", "C", "C", "C", "C", "C", "C", "C", "C", "C", "C", "C", "C", "C", "C", "C", "C", "C", "C", "C", "C", "C", "C", "C", "C", "C", "C", "C", "C", "C", "C", "C", "C", "C", "C", "C", "C", "C", "C", "C", "C", "C", "C", "C", "C", "C", "C", "C", "C", "C", "C", "C", "C", "C", "C", "C", "C", "C", "C", "C", "C", "C", "C", "C", "C", "C", "C", "C", "C", "C", "C", "C", "C", "C", "C", "C", "C", "C", "C", "C", "C", "C", "C", "C", "C", "C", "C", "C", "C", "C", "C", "C", "C", "C", "C", "C", "C", "C", "C", "C", "C", "C", "C", "C", "C", "C", "C", "C", "C", "C", "C", "C", "C", "C", "C", "C", "C", "C", "C", "C", "C", "C", "C", "C", "C", "C", "C", "C", "C", "C", "C", "C", "C", "C", "C", "C", "C", "C", "C", "C", "C", "O", "O", "O", "O", "O", "O", "O", "O", "Ta", "Ta", "Ta", "Ta", "Ta", "Ta", "Ta", "Ta", "Ta", "Ta", "Ta", "Ta", "Ta", "Ta", "Ta", "Ta", "Ta", "Ta", "Ta", "Ta", "Ta", "Ta", "Ta", "Ta", "Ta", "Ta", "Ta", "Ta", "Ta", "Ta"], "cartesian_positions_angstrom": [[-0.219, 4.296, -11.72], [2.74, 3.27, -11.72], [3.78, 6.297, -11.717], [-3.261, 5.245, -11.686], [0.748, 7.349, -11.689], [1.689, 5.416, -9.836], [0.832, 2.159, -9.844], [-2.1, 3.264, -9.831], [-0.414, 9.327, -9.831], [-1.26, 6.299, -9.736], [-0.248, 7.698, -8.469], [-2.271, 4.892, -8.469], [2.85, 4.823, -8.407], [-0.335, 2.728, -8.406], [0.149, 5.218, -8.362], [-2.667, 7.377, -8.361], [2.27, 7.376, -8.229], [-4.791, 5.208, -8.226], [-0.502, 7.599, -7.108], [-2.016, 4.997, -7.107], [3.034, 5.0, -7.058], [-2.151, 7.524, -7.062], [-0.364, 5.074, -7.062], [-0.522, 2.543, -7.058], [-2.152, 2.472, -6.998], [4.664, 5.076, -6.998], [-2.443, 6.276, -6.259], [2.587, 3.765, -6.244], [-0.077, 6.323, -6.257], [-0.082, 3.787, -6.253], [-2.436, 3.77, -6.244], [-0.075, 8.818, -6.24], [-0.078, 1.279, -6.218], [2.597, 6.266, -6.218], [1.25, 3.775, -5.426], [1.259, 1.254, -5.419], [1.257, 6.288, -5.422], [-3.772, 3.772, -5.424], [-1.26, 6.298, -5.275], [-1.257, 3.784, -5.26], [-1.261, 8.802, -5.266], [3.777, 6.294, -5.244], [1.268, 2.515, -4.502], [1.264, 7.548, -4.5], [1.25, 5.032, -4.499], [-3.781, 5.03, -4.499], [-1.257, 5.039, -4.411], [-1.26, 2.52, -4.402], [-1.261, 7.554, -4.41], [3.778, 5.028, -4.404], [0.0, 0.0, -3.561], [0.0, 2.518, -3.561], [-2.518, 2.518, -3.561], [-2.518, 5.036, -3.561], [2.518, 2.518, -3.561], [2.518, 5.036, -3.561], [0.0, 5.036, -3.561], [0.0, 7.553, -3.561], [0.0, 1.259, -2.67], [0.0, 3.777, -2.67], [-2.518, 3.777, -2.67], [-2.518, 6.294, -2.67], [2.518, 3.777, -2.67], [2.518, 6.294, -2.67], [0.0, 6.294, -2.67], [0.0, 8.812, -2.67], [-3.777, 3.777, -1.78], [1.259, 1.259, -1.78], [-1.259, 1.259, -1.78], [-1.259, 3.777, -1.78], [-1.259, 6.294, -1.78], [3.777, 3.777, -1.78], [1.259, 3.777, -1.78], [1.259, 6.294, -1.78], [-3.777, 5.036, -0.89], [1.259, 2.518, -0.89], [-1.259, 2.518, -0.89], [-1.259, 5.036, -0.89], [-1.259, 7.553, -0.89], [3.777, 5.036, -0.89], [1.259, 5.036, -0.89], [1.259, 7.553, -0.89], [-2.518, 2.518, 0.0], [-2.518, 5.036, 0.0], [0.0, 0.0, 0.0], [0.0, 2.518, 0.0], [0.0, 5.036, 0.0], [0.0, 7.553, 0.0], [2.518, 2.518, 0.0], [2.518, 5.036, 0.0], [-2.518, 3.777, 0.89], [-2.518, 6.294, 0.89], [0.0, 1.259, 0.89], [0.0, 3.777, 0.89], [0.0, 6.294, 0.89], [0.0, 8.812, 0.89], [2.518, 3.777, 0.89], [2.518, 6.294, 0.89], [-1.259, 1.259, 1.78], [-1.259, 3.777, 1.78], [-3.777, 3.777, 1.78], [1.259, 1.259, 1.78], [1.259, 3.777, 1.78], [1.259, 6.294, 1.78], [-1.259, 6.294, 1.78], [3.777, 3.777, 1.78], [-1.259, 2.518, 2.67], [-1.259, 5.036, 2.67], [-3.777, 5.036, 2.67], [1.259, 2.518, 2.67], [1.259, 5.036, 2.67], [1.259, 7.553, 2.67], [-1.259, 7.553, 2.67], [3.777, 5.036, 2.67], [0.0, 0.0, 3.561], [0.0, 2.518, 3.561], [-2.518, 2.518, 3.561], [-2.518, 5.036, 3.561], [2.518, 2.518, 3.561], [2.518, 5.036, 3.561], [0.0, 5.036, 3.561], [0.0, 7.553, 3.561], [2.51, 3.78, 4.447], [0.012, 6.292, 4.448], [-2.523, 3.777, 4.45], [-2.524, 6.295, 4.452], [2.504, 6.296, 4.452], [0.006, 1.258, 4.452], [0.011, 8.812, 4.452], [0.01, 3.775, 4.453], [-1.261, 8.816, 5.286], [-1.255, 6.292, 5.29], [-1.262, 1.258, 5.296], [-1.259, 3.77, 5.298], [1.265, 3.769, 5.385], [1.254, 6.297, 5.391], [1.254, 1.253, 5.386], [-3.765, 3.781, 5.388], [-1.258, 7.556, 6.129], [3.776, 5.042, 6.148], [-1.251, 5.026, 6.144], [-1.256, 2.513, 6.16], [1.258, 5.031, 6.306], [1.249, 2.511, 6.31], [1.26, 7.559, 6.31], [-3.777, 5.035, 6.321], [-2.442, 7.524, 7.097], [-0.08, 7.576, 7.103], [-0.074, 5.043, 7.13], [2.592, 5.027, 7.125], [4.956, 5.043, 7.137], [-0.081, 2.538, 7.152], [-2.44, 2.492, 7.142], [-2.434, 5.024, 7.129], [2.885, 3.73, 7.877], [-0.367, 6.337, 7.887], [-0.364, 1.287, 7.953], [-2.15, 3.741, 7.944], [-0.52, 8.838, 7.945], [-1.995, 6.265, 7.941], [3.022, 6.25, 7.99], [-0.5, 3.821, 7.995], [0.252, 6.47, 9.116], [2.278, 3.603, 9.112], [0.154, 1.438, 9.25], [-2.663, 3.593, 9.245], [-0.329, 9.026, 9.292], [-2.179, 6.083, 9.291], [2.772, 6.15, 9.352], [-0.242, 3.922, 9.357], [-1.254, 2.516, 10.623], [-0.413, 5.55, 10.719], [2.935, 4.525, 10.718], [-3.342, 6.664, 10.728], [0.834, 8.435, 10.721], [1.775, 6.504, 12.576], [0.748, 3.572, 12.574], [-1.254, 7.557, 12.603], [-0.217, 0.512, 12.606], [-2.293, 4.522, 12.606], [2.79, 4.55, 14.288], [-3.287, 6.577, 14.3], [0.777, 8.537, 14.317], [-0.274, 5.526, 14.289], [-1.254, 2.521, 14.319], [1.762, 6.539, 16.051], [0.758, 3.539, 16.044], [-0.242, 0.51, 16.052], [-1.259, 7.561, 16.04], [-2.27, 4.539, 16.053], [0.76, 8.567, 17.826], [-0.257, 5.547, 17.813], [-1.258, 2.518, 17.82], [2.775, 4.554, 17.814], [-3.264, 6.554, 17.813], [-0.226, 0.53, 19.576], [-1.276, 7.591, 19.549], [-2.248, 4.516, 19.566], [1.746, 6.542, 19.578], [0.754, 3.536, 19.546]]}}], "run_times": ["structure search with the learned potential PET-MAD, 6 runs (162 to 255 atoms): 1,443 to 2,113 s each on 16 vCPUs (AMD EPYC, Intel Xeon).", "r²SCAN relaxation in our DFT code, 2 runs (162 to 200 atoms): 335 to 444 s each on 16 vCPUs (AMD EPYC).", "r²SCAN single point in our DFT code, 2 runs (162 to 200 atoms): 306 to 817 s each on 16 vCPUs (AMD EPYC)."]}